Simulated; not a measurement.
{"formula": "ScAu2Zn2Ga2", "space_group": "R-3m", "property": "Mössbauer parameters", "of": {"nucleus": "197Au"}, "method": {"name": "r²SCAN", "program": "dft", "known_error": "Those of linear gold(I) were 11 to 38% too small, and those of square-planar gold(III) up to 1.9 mm/s off, most of all where the measured one is near zero."}, "notes": ["Spin–orbit coupling is left out, which can move the gradients at and beside Au. In our tests it moved some heavy elements' by next to nothing, and Bi's in Bi₂Se₃ by over half.", "The line was fitted to shifts from −1.47 to +2.45 mm/s, so one outside that range may be further off."], "values": {"sites": {"Au": {"isomer_shift_mm_per_s": null, "quadrupole_splitting_mm_per_s": 0.97, "Vzz_1e21_V_per_m2": 9.11, "asymmetry": 0, "Vzz_axis": "along c (towards a neighbouring Zn)"}}}, "structure": {"cell": {"a": 4.398, "c": 21.72}, "sites": [["Sc", "3a", 0, 0, 0], ["Au", "6c", 0, 0, 0.2542], ["Zn", "6c", 0, 0, 0.1341], ["Ga", "6c", 0, 0, 0.395]], "relaxed_in": "r²SCAN", "starting_structure": "a calculated one from the Alexandria database"}, "ground_state": {"method": "r²SCAN", "program": "dft", "energy_above_hull_meV_per_atom": 26, "magnetic_order": "none"}, "notes_on_the_results": {"notes": ["The parameters are for atoms at rest. Velocities are for the γ ray of 77.3 keV. The splitting has the sign of eQVzz, for the ground level's tabulated quadrupole moment Q of +547 mb (Stone, IAEA, INDC(NDS)-0833, 2021).", "At Au the isomer shift comes out as +3.54 mm/s.", "At Au, a coarser mesh of k-points changes the quadrupole splitting by 0.10 mm/s.", "By Löwdin's projections in the DFT code, Au's d orbitals hold 9.59 electrons, and dxy + dx²−y² − (dxz + dyz)/2 − dz² is −0.03, with z along the axis of Vzz. These counts move charge from anions to cations, so they compare only between sites with like neighbours, and to about 0.03 electron. A positive imbalance makes Vzz more positive, but uneven p orbitals, which aren't counted, often outweigh it.", "The isomer shift is against a source in Pt, from the density at the nucleus by a straight line that is fitted to the measured shifts of 12 sites. It misses those by nearly a fifth of their range, so the shift isn't given as a value."]}, "run_times": {"this_property": ["r²SCAN single point with electric field gradients (7 atoms, 4,000 k-points): 79 s on 4 vCPUs (Intel Xeon).", "r²SCAN single point with electric field gradients on a coarser k-mesh as a check (7 atoms, 1,728 k-points): 22 s on 4 vCPUs (Intel Xeon).", "r²SCAN single point (7 atoms, 864 k-points): 24 s on 4 vCPUs (AMD EPYC).", "Together these used 8.3 vCPU-minutes."]}}